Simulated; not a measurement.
{"step": "SiCl3CH3* → CH3* + SiCl3*", "face": "Mo₃Si(110)", "about": "Part of a network of reactions for the thermal atomic layer deposition of Mo3Si on itself. The slab was cut from the crystal at rev-vdW-DF2's lattice (a = 4.891 Å), and is 6.7 Å thick, with its lowest 44% of atoms held and Si outermost. In rev-vdW-DF2 it had the lowest surface energy of 15 endings of 5 low-index faces that aren't polar, each in its smallest cell, at chemical potentials midway between those of the film's equilibria with its two neighbouring solids. In rev-vdW-DF2's tests of this slab with Cl, CO and an adatom, a finer k-mesh than the energies' moved an energy of adsorption by up to 0.008 eV (0.5%), a wider cell (where the site was the same) by 0.005 eV (0.3%), and more held layers by 0.05 eV (3.1%), where the percentages are of those energies' mean size.", "method": "Plane-wave PAW DFT in our DFT code. rev-vdW-DF2 made the structures and vibrations, from starts that learned potentials proposed, and r²SCAN+rVV10, optB88-vdW and RPBE are single points on those structures. optB88-vdW is close kin to rev-vdW-DF2, so their agreement shows little, and RPBE has no dispersion, so it binds large fragments too weakly. A star marks what is adsorbed. Each fragment is alone in its cell on a clean face, where a film that grows is crowded and rough. Energies are electronic, with no zero-point energy unless they say so. The slab is Mo48Si24, with its lowest 32 atoms held, in a cell of 1.35 nm² by 25 Å, with a dipole correction. Its k-mesh is 2×2 shifted for structures and 3×3 shifted for energies, which are extrapolated from a Gaussian smearing of 0.2 eV. Each energy had a search for lower electronic states. rev-vdW-DF2's also tested for a magnet, and the other methods have spin only where it found one. Wavenumbers are with the slab held still, so by the reduced mass the stretch of a bond to one of its atoms is too low, by up to about half where that atom is much the lighter. Reactants and products are each at their lowest found, and apart, from runs that aren't among those timed here. For a metal complex that any cycle doses, a whole silane, H2, O2, O3 and N2O, that is only among the forms in which it lands from the gas. Free molecules and solids were relaxed in rev-vdW-DF2 too, in cells and meshes of their own, and each method has one cutoff for them and the slab. Atoms count as bonded within 1.22 times the sum of their covalent radii plus 0.1 Å, and hollows of different stacking aren't told apart.", "search": "The learned potential PET-MAD began 36 scans and 80 guesses with the bonds half made, and refined the lowest. Another learned potential climbed from 32 copies of the lowest tops. DFT tried 2 of the lowest paths, and a lower one may exist. Moves between sites and conformers are taken to be faster than the step. One calculator jumped between all these structures, which is the likely cause of any warning on its trajectory's energy.", "known_errors": ["Against 15 barriers of small molecules on Ru, Rh, Ir and NiAl, derived from measurements (three are those of functionals that match molecular beams, one of them RPBE), the mean absolute error was 0.41 eV (46% of the mean size) in rev-vdW-DF2, 0.50 (55%) in r²SCAN+rVV10, 0.35 (39%) in optB88-vdW and 0.16 (18%) in RPBE. On average rev-vdW-DF2 put the 7 from the gas 0.56 eV (77%) too low, the 5 splittings on the surface 0.29 eV (31%) too low and the 3 recombinations 0.28 eV (22%) too high. In rev-vdW-DF2, 29 differences between them of over 0.2 eV (0.87 on average) were 58% off, and 86% had the right sign. So rev-vdW-DF2 missed our pass mark (0.2 eV and 25%, with differences under 50% off and 85% right in sign). RPBE met it. Trends between faces are barely tested. No measured case had a halogen, a precursor or a large ligand, or was on Mo or a silicide.", "A random 162 steps were searched again on PET-MAD alone, about three times as hard and from another seed. In rev-vdW-DF2 its top was over 0.1 eV lower (about 14% of a typical barrier) in 24, and that much higher in 11. Only 10 of the lower ones were converged saddles that lead to the products, and those were at most 0.5 eV lower.", "As a test of the program alone, VASP made r²SCAN+rVV10 single points on the same structures for 1099 steps of smaller fragments without spin. Its barriers differed from our DFT code's by a mean 0.004 eV (0.6% of their mean size), and by at most 0.03."], "outcome": "On the lowest proposed path DFT couldn't converge this step's saddle, so the barrier is only an estimate, which may be too high or too low. The top is no stationary point: DFT relaxed it with its reacting coordinates held where PET-MAD's path was highest, and with springs on any other bond within the adsorbate that was about to part. ", "reaction_energy_eV": {"rev-vdW-DF2": -0.7, "r²SCAN+rVV10": -0.56, "optB88-vdW": -0.64, "RPBE": -0.45, "range": "0.25 eV, 43% of their mean size (0.14 eV without RPBE)", "signs": "agree"}, "in_rev-vdW-DF2": {"apart": {"SiCl3CH3*": "no bond to the slab", "CH3*": "C to 1 Si", "SiCl3*": "Si to 1 Mo; Cl to 1 Mo"}, "at_the_top": {"bonds_to_the_slab_Å": {"C1–Mo(s)": [2.47], "Si5–Si(s)": [2.28], "Si5–Mo(s)": [2.77], "Cl6–Mo(s)": [2.5], "Cl7–Mo(s)": [2.54]}, "own_bonds_Å": {"C1–H2": 1.09, "C1–H3": 1.1, "C1–H4": 1.1, "Si5–Cl6": 2.52, "Si5–Cl7": 2.34, "Si5–Cl8": 2.09}, "bader_charge_e": -1.09, "bader_charges_e": {"C1": -0.27, "H2": -0.03, "H3": 0.01, "H4": 0.01, "Si5": 1.13, "Cl6": -0.59, "Cl7": -0.64, "Cl8": -0.7}, "work_function_eV": {"clean": 4.7, "with_it": 5.24}, "d_band_centre_of_the_bonded_atoms_when_clean_eV": -0.28, "largest_move_of_a_slab_atom_Å": 0.4, "wavenumbers_cm-1": "67i 52 64 80 88 102 104 139 162 186 198 233 242 261 275 528 561 664 1058 1327 1392 2920 3029 3047", "structure_Å": "C1 0.00 0.00 1.80; H2 0.52 0.87 1.39; H3 0.69 -0.62 2.38; H4 -0.83 0.32 2.44; Si5 -1.71 -2.75 1.90; Cl6 -4.04 -1.79 1.97; Cl7 -0.18 -4.52 2.00; Cl8 -1.59 -2.43 3.97; Mo(s) -0.76 -1.24 -0.21; Si(s) -2.47 -3.63 -0.06; Mo(s) -4.03 -1.56 -0.51; Mo(s) 0.02 -4.40 -0.53"}}, "notes": ["SiCl3CH3* is taken as it lands from the gas, with no full bond from its Si to the slab. A form with one may be much lower, and may be the one in which it lands on another face.", "Past the top further bonds part, to give CH3* + SiCl2* + Cl*, so the path doesn't end at the equation's products, and any backward rate follows only from detailed balance.", "In RPBE the reactant lies above the free molecule at this structure, so that method's rates here mean little."], "run_times": ["a search for a fragment's poses with the learned potential PET-MAD (80 atoms): 650 s on 16 vCPUs (AMD EPYC).", "a search for a step's saddles with the learned potential PET-MAD (80 atoms): 3,841 s on 16 vCPUs (AMD EPYC).", "rev-vdW-DF2 search for a saddle and its ends in our DFT code, with the learned potential PET-MAD choosing the steps (80 atoms): 4,963 s on 16 vCPUs (AMD EPYC).", "rev-vdW-DF2 relaxation of a slab in our DFT code (72 atoms): 31 s on 16 vCPUs (AMD EPYC).", "rev-vdW-DF2 single point on a slab in our DFT code, with a search for lower electronic states, 3 runs (72 to 80 atoms): 15 to 409 s each on 16 vCPUs (AMD EPYC).", "r²SCAN+rVV10 single point on a slab in our DFT code, with a search for lower electronic states, 2 runs (72 to 80 atoms): 108 to 213 s each on 16 vCPUs (AMD EPYC).", "optB88-vdW single point on a slab in our DFT code, with a search for lower electronic states, 2 runs (72 to 80 atoms): 43 to 78 s each on 16 vCPUs (AMD EPYC).", "RPBE single point on a slab in our DFT code, with a search for lower electronic states, 2 runs (72 to 80 atoms): 35 to 82 s each on 16 vCPUs (AMD EPYC).", "searches for saddles and their ends with a learned potential, and not DFT (80 atoms): 24 s on one shared H100.", "rev-vdW-DF2 force constants of an adsorbate by finite differences in our DFT code, 2 runs (80 atoms): 680 to 735 s each on 16 vCPUs (AMD EPYC)."]}